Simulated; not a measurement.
{"property": "XPS core-level shifts at a defect", "host": "α-Al₂O₃", "formula": "Al2O3", "space_group": "R-3c", "defect": "Cl on a site of O next to F on a site of O", "symbol": "Cl_O–F_O(-2)", "charge": -2, "series": ["Core-level shifts of Cl in α-Al₂O₃", "Core-level shifts of F in α-Al₂O₃", "Core-level shifts of the host's atoms around a guest on a site of O next to F on a site of O in α-Al₂O₃"], "method": "Every value is calculated by DFT, and not measured, in the plane-wave PAW program VASP 6.6.1. The cell has 190 sites, on a lattice from r²SCAN in our DFT code, with one mean-value k-point, a cutoff of 410 eV and the PAW files Al_GW, Cl_GW, F and O. The start is the lowest state of this charge in an earlier search of many sites, shapes and spins, in r²SCAN and HSE06. Its relaxation is in the meta-GGA r²SCAN, as a closed shell. That state's bonds, charges and core levels are used to choose at most three atoms, within 5.5 Å of the defect. On that structure, r²SCAN, the screened hybrid HSE06 and the GGA PBEsol give each one's binding energy as the difference of two total energies (ΔSCF), without and with a whole core hole. Its electron leaves the cell, the valence electrons relax, and the atoms and the other core electrons are held. The hole has no spin, and there is no spin–orbit coupling. Such an energy holds a constant of the PAW file, so only its shift is given, from a reference in the same supercell. Our own code aligns each cell with the perfect one by its far atoms' core levels, and takes out the potential of a charged defect's images, as Kumagai and Oba's point charges (Phys. Rev. B 89, 195205) in the crystal's calculated static permittivity. Bader charges are from critic2, with the smooth valence density summed in the whole density's basins, so they can differ from all-electron ones. The warm-ups start from neutral atoms' density, which in a charged cell draws a harmless warning from VASP's mixer (BRMIX).", "definitions": "A positive shift is to a higher binding energy. It's that between two peaks of one sample, with one Fermi level, in the limit of few defects. A defect that moves the Fermi level also moves all the peaks together, which isn't counted. A charged defect's own potential is counted, with no screening by free carriers or by a nearby defect of the other sign. The initial-state part is from the Kohn–Sham core level in the ground state, and the screening part is the rest, which is negative where the electrons screen the hole better than at the reference. The final state is the one that an SCF with a closed shell reached, and there are no satellites, widths or intensities. Few atoms lie beside a dilute defect, so a shift doesn't show that its peak could be seen. A small v is a vacancy.", "lab_check": "This method missed its lab check, whose mark was a mean miss of 25%. On 36 shifts of a host's atom with one or two known bonds changed, r²SCAN's mean miss was 0.63 eV, or 56% of the measured shifts' mean size (59% in HSE06 and 52% in PBEsol). Of the 34 that were measured at 0.3 eV or more, it gave 33 the right sign and 1 almost no shift, but it gave the smaller shift of Si–H in silicon the wrong sign. All are lines of O, C, Si, Ge or As, so no metal's line was checked, and none was measured at a lone defect in a bulk crystal. They are of the same bond at a surface, at an interface or in a film, where its strain, screening and charge differ. Our shift was too large in 13 of the 14 where our defect was charged (mostly O–H), and too small in 15 of the 22 where it was neutral. On 6 shifts between two forms of a guest, mostly in heavily doped or implanted samples, r²SCAN's mean miss was 2.55 eV (89%), with every sign right. Most of that miss is from two shifts in SiO₂ between forms of opposite charge, which it made about 2.5 times too large.", "known_error": "In our tests in r²SCAN, a cell about twice as large moved 35 shifts at 16 charged defects by a mean 0.02 eV (1.5% of their mean size) and at most 0.08, and 12 shifts at 6 neutral ones by a mean 0.04 eV (6%) and at most 0.15, at a deep defect in silicon. A cutoff of 600 eV with harder PAW files for the light elements moved 20 shifts by a mean 0.01 eV (0.7%). Like atoms' core levels in the perfect cells differ by up to 0.04 eV, and mostly by under 0.01, so a shift of under 0.1 eV means little. Searching 61 defects again, with three times the random moves, found a lower state at 7 of their 183 stable charges (4%).", "notes": ["In r²SCAN 1.85 electrons lie in Bader basins with no nucleus, in the vacancy or in bonds, and no atom's charge counts them.", "In our tests on a few gas molecules, the frozen core of this PAW file for Al put two Al 2p shifts a mean 0.15 eV (12%) off all-electron ΔSCF's in PySCF."], "lines": [{"line": "Cl 2p", "atom": "Cl1", "which": "the defect's own Cl", "neighbours_in_r²SCAN": "4 Al at 2.19 to 2.48 Å, 1 F at 2.34 Å and 5 O at 2.69 to 2.71 Å", "Bader_charge_in_r²SCAN_e": -0.92, "against": "the line of Cl_O(+1) in the same crystal", "shift_eV": {"r²SCAN": -2.21, "HSE06": -2.19, "PBEsol": -2.13}, "agreement_between_methods": "The three methods agree on the sign. They span 0.08 eV, or 4% of their mean size.", "parts_in_r²SCAN_eV": {"initial_state": -1.96, "screening": -0.25}, "alignment_and_images_included_in_r²SCAN_eV": -0.99, "reference_sites_in_r²SCAN": [{"neighbours": "4 Al at 2.13 to 2.26 Å and 8 O at 2.66 to 2.76 Å", "Bader_charge_e": -0.91}]}, {"line": "F 1s", "atom": "F3", "which": "the defect's own F", "neighbours_in_r²SCAN": "3 Al at 1.78 to 2.25 Å and 2 O at 2.09 to 2.17 Å", "Bader_charge_in_r²SCAN_e": -0.95, "against": "the line of F_O(+1) in the same crystal", "shift_eV": {"r²SCAN": -4.13, "HSE06": -4.09, "PBEsol": -3.89}, "agreement_between_methods": "The three methods agree on the sign. They span 0.24 eV, or 6% of their mean size.", "parts_in_r²SCAN_eV": {"initial_state": -4.13, "screening": 0.0}, "alignment_and_images_included_in_r²SCAN_eV": -0.91, "reference_sites_in_r²SCAN": [{"neighbours": "4 Al at 1.94 to 2.18 Å", "Bader_charge_e": -0.94}]}, {"line": "Al 2p", "atom": "Al2", "which": "part of the defect itself, on no site of Al's own or sharing one", "neighbours_in_r²SCAN": "1 F at 1.78 Å, 2 O at 1.94 to 2.07 Å, 1 Al at 2.31 Å and 1 Cl at 2.48 Å", "Bader_charge_in_r²SCAN_e": 2.11, "against": "the line of Al in the perfect crystal", "shift_eV": {"r²SCAN": -3.83, "HSE06": -3.73, "PBEsol": -3.48}, "agreement_between_methods": "The three methods agree on the sign. They span 0.35 eV, or 10% of their mean size.", "parts_in_r²SCAN_eV": {"initial_state": -2.99, "screening": -0.84}, "alignment_and_images_included_in_r²SCAN_eV": -0.57, "reference_sites_in_r²SCAN": [{"neighbours": "6 O at 1.86 to 1.97 Å", "Bader_charge_e": 2.51}]}], "structure_in_r²SCAN": {"shape": "One Cl lies on a 4-fold site of O, with 4 Al at 2.19 to 2.48 Å, 1 F at 2.34 Å and 5 O at 2.69 to 2.71 Å. One Al lies 0.94 Å from a 4-fold site of O, with 1 F at 1.78 Å, 2 O at 1.94 to 2.07 Å, 2 Al at 2.31 to 2.44 Å and 1 Cl at 2.48 Å. One F lies between the sites, with 3 Al at 1.78 to 2.25 Å and 2 O at 2.09 to 2.17 Å. A 6-fold site of Al is empty, 1.71 Å from the Cl, 1.14 Å from the Al and 2.17 Å from the F.", "largest_force_eV_per_Å": 0.02, "triplet_above_the_closed_shell_at_this_structure_and_k_point_eV": 1.75, "nearest_and_most_shifted_atoms": {"columns": "atom, x, y and z (Å from the defect's middle), Bader charge (e), and initial-state shift (eV; Al 2p, Cl 2p, F 1s and O 1s) from its own site in the perfect crystal, or for one of the defect's own atoms from its reference", "rows": ["Cl1 1.446 0.229 0.136 -0.92 -1.96", "Al2 -0.963 -0.336 0.365 +2.11 -2.99", "F3 -0.357 -0.196 -1.300 -0.95 -4.13", "Al4 -0.184 0.284 -3.000 +2.53 -0.21", "O5 -1.191 1.678 -0.063 -1.67 -1.10", "O6 -1.620 0.274 2.089 -1.70 -0.59", "O7 1.028 -1.345 -2.369 -1.65 -1.52", "O8 -2.032 0.406 -2.535 -1.66 -1.96", "O9 0.690 1.651 2.295 -1.64 -1.64", "Al10 2.253 1.771 1.457 +2.49 -0.56", "Al11 2.397 -1.345 -1.071 +2.49 -0.84", "Al12 -0.139 -2.433 -1.300 +2.46 -0.67", "O13 0.688 -1.081 2.382 -1.65 -1.96", "Al14 -2.831 -1.043 -0.798 +2.09 -2.57", "Al15 2.313 1.714 -1.415 +2.50 -0.23", "O16 0.640 1.814 -2.225 -1.67 -0.54", "Al17 -0.013 -2.378 1.310 +2.27 -1.93", "O18 -3.534 0.605 -0.121 -1.71 -1.37"]}, "references": {"Cl_O(+1)": "One Cl lies on a 4-fold site of O, with 4 Al at 2.13 to 2.26 Å and 8 O at 2.66 to 2.76 Å.", "F_O(+1)": "One F lies on a 4-fold site of O, with 4 Al at 1.94 to 2.18 Å."}, "primitive_cell_Å": ["-4.7596 0.0000 0.0000", "2.3798 -4.1219 0.0000", "-2.3798 1.3740 4.3321"], "supercell_matrix": [[-2, -3, -1], [0, 2, -1], [3, 0, -1]], "nearest_image_Å": 12.7}, "run_times": ["r²SCAN relaxation in VASP, with core levels and a triplet's single point, 3 runs (190 atoms): 447 to 736 s each on 16 vCPUs (AMD EPYC, Intel Xeon).", "r²SCAN relaxation of the perfect cell in VASP, with core levels and Bader charges (190 atoms): 284 s on 16 vCPUs (AMD EPYC).", "r²SCAN single point in VASP, and its Bader charges in critic2, 4 runs (190 atoms): 219 to 329 s each on 16 vCPUs (AMD EPYC, Intel Xeon).", "r²SCAN single points without a core hole and with each, in VASP, from a semilocal warm-up, 5 runs (190 atoms): 305 to 589 s each on 16 vCPUs (AMD EPYC).", "HSE06 single point without a core hole, in VASP, from a semilocal warm-up, 4 runs (190 atoms): 737 to 979 s each on 16 vCPUs (AMD EPYC, Intel Xeon).", "HSE06 single point with a core hole, in VASP, from a semilocal warm-up, 7 runs (190 atoms): 929 to 1,360 s each on 16 vCPUs (AMD EPYC, Intel Xeon).", "PBEsol single points without a core hole and with each, in VASP, from a semilocal warm-up, 5 runs (190 atoms): 177 to 596 s each on 16 vCPUs (AMD EPYC).", "PBEsol single point without a core hole, in VASP, from a semilocal warm-up (190 atoms): 63 s on 16 vCPUs (Intel Xeon)."]}